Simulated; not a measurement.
{"formula": "C3H10BF4N", "space_group": "P2_1/m", "property": "relaxed structure and formation energy", "method": {"name": "r²SCAN+rVV10", "program": "dft", "known_error": "On molecular and organic crystals with hydrogen in our tests, none with a Hubbard U, it put 14 formation energies 0.1 eV per atom below their measured enthalpies, and made volumes 5% too small, on average. Its competing phases and elements may have used any of our builds. Put on one zero, their energies agreed within 0.13 meV per atom in nine of ten, but about one magnetic run in fifty ended in another state."}, "notes": ["The hull is built from a list of measured and predicted phases of these elements, in the same method. Most of those were relaxed by a learned potential and then loosely by DFT, which in a few left the potential's cell as it was.", "The formation energy leaves out zero-point energy, which matters with so much hydrogen, and in our tests those of compounds rich in N–H bonds lay 0.06 to 0.19 eV per atom below their measured enthalpies.", "The cohesive energy is relative to free atoms, and not to free molecules.", "An organic compound can lie far above the hull and still keep, since its bonds change only over high barriers.", "The groups are judged by their atoms' distances, and leave out bonds to metals.", "A label such as C1 counts that element's sites, in the structure's order.", "The formation energy is relative to graphite, H₂ molecules, α-rhombohedral B, N₂ molecules and F₂ molecules.", "Our list of phases has no other structure of this formula, so none was compared.", "In a crystal of molecules, the gap in r²SCAN+rVV10 was typically 35 to 45% narrower than by G₀W₀ in our tests."], "values": {"formation_energy_eV_per_atom": -1.031, "energy_above_hull_meV_per_atom": 76, "cohesive_energy_eV_per_atom": 4.25, "band_gap_eV": 8.53, "gap_is_direct": false, "least_direct_gap_eV": 8.55, "density_g_per_cm3": 1.56, "volume_Å3_per_atom": 8.26, "magnetic_order": "none", "covalent_groups_of_non_metals_per_formula_unit": {"C3H10N": 1, "BF4": 1}, "dimensions_of_bonding": 0, "is_polar": false, "nearest_neighbours_Å": {"H–N": 1.03, "C–H": 1.09, "B–F": 1.4}, "neighbours": {"C1 and C2": "3 H at 1.09 Å and 1 N at 1.49 Å", "H1, H3, H4, H5 and H6": "1 C at 1.09 Å", "H2": "1 N at 1.03 Å, facing 1 F at 1.82 Å (N–H···F 170°)", "B": "4 F (3 at 1.40 and 1 at 1.42 Å)", "N": "1 H at 1.03 Å and 3 C at 1.49 Å", "F1, F2 and F3": "1 B at 1.40 to 1.42 Å"}, "lowest_mixture_of_other_formulas": [{"formula": "NH4BF4", "space_group": "Pnma", "share_of_atoms": 0.526, "formation_energy_eV_per_atom": -1.911, "structure_is_from": "the Materials Project"}, {"formula": "CH4", "space_group": "I-43m", "share_of_atoms": 0.395, "formation_energy_eV_per_atom": -0.258, "structure_is_from": "the Materials Project"}, {"formula": "C", "share_of_atoms": 0.079}], "energy_above_that_mixture_meV_per_atom": 76}, "measured": ["Measured at 100 K: a = 5.460 Å, b = 8.496 Å, c = 7.433 Å and β = 103.80° (Gotoh et al., Acta Crystallographica E, 2005; COD 2207673). The relaxed volume is 6.3% smaller. In the measured cell, the relaxed fractional coordinates put every atom but H within 0.11 Å of its measured place, and every H within 0.25 Å. A measured place of H is often rough, above all where it was found with X-rays, which hardly see H and put it too near the atom that it is bonded to.", "Measured: volume 8.81 Å³/atom (100 K, diffraction)."], "structure": {"cell": {"a": 5.297, "b": 8.326, "c": 7.336, "beta": 104.1}, "sites": [["C", "2e", 0.1861, 0.25, 0.0791], ["C", "4f", 0.0682, 0.6024, 0.7372], ["H", "2e", 0.0203, 0.25, 0.9578], ["H", "2e", 0.244, 0.25, 0.3655], ["H", "4f", 0.0579, -0.0014, 0.2684], ["H", "4f", 0.1427, 0.6095, 0.612], ["H", "4f", 0.2278, 0.5975, 0.8626], ["H", "4f", 0.3026, 0.1426, 0.0794], ["B", "2e", 0.4773, 0.25, 0.7074], ["N", "2e", 0.0859, 0.25, 0.2518], ["F", "2e", 0.2049, 0.25, 0.6624], ["F", "2e", 0.5578, 0.25, 0.5368], ["F", "4f", 0.4268, 0.6128, 0.189]], "relaxed_in": "r²SCAN+rVV10", "before_relaxation": {"source": "a measured one from the Crystallography Open Database", "space_group": "P2_1/m", "cell": {"a": 5.46, "b": 8.496, "c": 7.433, "beta": 103.8}, "sites": [["C", "2e", 0.1935, 0.25, 0.0929], ["C", "4f", 0.071, 0.6051, 0.7379], ["H", "2e", 0.059, 0.25, 0.983], ["H", "2e", 0.209, 0.25, 0.357], ["H", "4f", 0.038, 0.016, 0.265], ["H", "4f", 0.144, 0.612, 0.63], ["H", "4f", 0.197, 0.601, 0.846], ["H", "4f", 0.289, 0.154, 0.096], ["B", "2e", 0.4845, 0.25, 0.7074], ["N", "2e", 0.0811, 0.25, 0.2574], ["F", "2e", 0.2221, 0.25, 0.669], ["F", "2e", 0.5538, 0.25, 0.5375], ["F", "4f", 0.4214, 0.617, 0.1922]]}}, "notes_on_the_results": {"notes": ["DFT reaches this structure both by itself and after a learned potential has taken the relaxation's first steps. No distortion of lower symmetry was looked for, except any that an order of spins or orbitals brings, so the crystal may be unstable against one.", "Its volume ends 6% smaller than in the measured structure from which it began. The calculation leaves out thermal and zero-point expansion.", "The strongest bonds, judged by their lengths, form separate C₃H₁₀N and BF₄ groups, and the shortest contact between those is H–F at 1.82 Å. Between atoms other than H it is N–F at 2.84 Å.", "The relaxed crystal is itself among the listed phases, one from the Materials Project, and the Materials Project or the COD lists a sample in its space group.", "No moments survive from a start with parallel spins.", "The band gap is indirect, from the zone-boundary point k = (0, 0, 0.5) to Γ. The least direct gap lies at Γ. Here k is in the reciprocal axes of the conventional cell."]}, "run_times": {"relaxation_and_ground_state": ["The learned potential PET-MAD, first guess at the structure, which DFT may not use (38 atoms): 33 s on 4 vCPUs (Intel Xeon).", "r²SCAN+rVV10 single point, 2 runs (38 atoms, 36 k-points, spin-polarised): 9 s each on 16 vCPUs (AMD EPYC).", "r²SCAN+rVV10 relaxation, 4 runs (38 atoms): from 12 s (20 k-points, 6 steps) to 15 s (126 k-points, 2 steps) on 16 vCPUs (AMD EPYC), summing to 54 s.", "r²SCAN+rVV10 single point with band energies, 3 runs (38 atoms, 36 k-points): from 6 s (bands at 11 k-points) to 12 s (bands at 95 k-points) on 16 vCPUs (AMD EPYC), summing to 25 s.", "Together these used 28 vCPU-minutes."]}}